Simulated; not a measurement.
{"formula": "ScCo2Sb", "space_group": "Fm-3m", "property": "Mössbauer parameters", "of": {"nucleus": "121Sb"}, "method": {"name": "r²SCAN", "program": "dft", "known_error": "In our tests its isomer shifts missed 16 measured ones by 0.5 mm/s on average, and its quadrupole couplings missed 83 measured ones of various elements, three of them Sb's, by 10% in the median."}, "notes": ["The parameters are for atoms at rest. Velocities are for the γ ray of 37.13 keV.", "The hyperfine field rests on the calculated magnetic order, leaves out its orbital and dipolar parts, and isn't given as a value. At Sb in Pd₂MnSb it was 15% too large (Phys. Rev. C 13, OSTI 7362589).", "The isomer shift is against InSb, from the density at the nucleus by a straight line that is fitted to the measured shifts of 16 sites. In our tests that line put InSb itself at +0.47 mm/s, and not at zero. How well it ranks similar crystals hasn't been tested.", "The values leave out spin–orbit coupling.", "The remaining notes are on the crystal's structure and ground state.", "r²SCAN puts the magnetic metals Cr, Fe and Co too low in energy beside many of their compounds, so one that has been made can seem unstable, most of all where that element is among its competing phases.", "r²SCAN can give a metal moments that are too large, or that the real one lacks, and can choose the wrong order."], "values": {"sites": {"Sb": {"isomer_shift_mm_per_s": 3.86, "quadrupole_coupling_mm_per_s": 0, "contact_hyperfine_field_T": null}}}, "structure": {"cell": {"a": 6.182}, "sites": [["Sc", "4a", 0, 0, 0], ["Co", "8c", 0.25, 0.25, 0.25], ["Sb", "4b", 0.5, 0.5, 0.5]], "relaxed_in": "r²SCAN", "starting_structure": "a calculated one from the Alexandria database"}, "ground_state": {"method": "r²SCAN", "program": "dft", "energy_above_hull_meV_per_atom": 144, "magnetic_order": "ferromagnetic"}, "notes_on_the_results": {"notes": ["At Sb the calculation gives a contact hyperfine field of +52.7 T, counted as positive along the crystal's net spin moment.", "By Löwdin's projections, Sb's valence shell holds 1.48 s and 3.84 p electrons. These counts move charge from anions to cations, so they compare only between sites with like neighbours, and to about 0.03 electron. In a few test crystals an s electron was worth about −19 mm/s of shift, and a p electron +1."]}, "run_times": {"this_property": ["r²SCAN single point with electric field gradients (4 atoms, 26×26×26 k-mesh, spin-polarised): 37 s on 16 vCPUs (AMD EPYC).", "r²SCAN single point with electric field gradients (4 atoms, 19×19×19 k-mesh, spin-polarised): 49 s on 4 vCPUs (AMD EPYC).", "r²SCAN single point (4 atoms, 15×15×15 k-mesh, spin-polarised): 33 s on 4 vCPUs (AMD EPYC).", "Together these used 15 vCPU-minutes."]}}